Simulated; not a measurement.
{"material": "amorphous Al₇₈La₂₂ oxide", "nominal_atomic_percent": {"Al": 31.2, "La": 8.8, "O": 60.0}, "how_its_cells_were_made": "The learned potential PET-MAD-S 1.6 cooled 6 melts of about 100 atoms (starting temperature 3400 to 4200 K) at 74 to 92 K/ps, with its pressure corrected to DFT's, to 45% of their starting temperature, and then to 300 K in a few ps. VASP, in r²SCAN+rVV10 without spin, then relaxed each glass's atoms and volume at 0 K. Springs kept the hot anions from pairing. So fast a quench leaves more disorder than a real glass has, and the composition may really crystallise or unmix.", "cells": 6, "density": {"method": "The volume that VASP's r²SCAN+rVV10 gave after the learned potential's quench.", "known_error": "It was 4% from the measured density (root mean square) in 45 oxide glasses and dense films.", "g_per_cm3": 4.04}, "thermal_conductivity": {"method": "Calculated by the harmonic theory of Allen and Feldman, in r²SCAN+rVV10 without spin, by our plane-wave PAW DFT code. That relaxed each cell's atoms again at its volume, to 0.003 eV/Å, and found its force constants by perturbation theory, at 500 eV and Γ. They were interpolated to 4×4×4 wavevectors, with the long-ranged forces of the Born charges. A mode's diffusivity sums its couplings to the others by the heat flux, and we gave that sum's delta function a Gaussian's standard deviation of 1.3 to 1.4 meV, which is four spacings of the lower half of the modes. The modes have Bose–Einstein statistics, and the structure is frozen at every temperature. Anharmonicity, the long free paths of sound waves, any electrons' heat and a film's interfaces are left out.", "known_error": "It usually reads low, and it failed its check on films. For about 55 bulk oxide glasses at room temperature, it gave a median 0.8 of the measured value, and 0.65 to 1.1 for eight in ten. About a quarter of those were measured as diffusivities, which we multiplied by our own heat capacities. For 19 oxide and nitride films the median was 0.8 too, but that range was 0.5 to 1.6, and it predicted the changes between one laboratory's films no better than assuming none. In–Zn and In–Ga–Zn oxides read 0.45 to 0.75, and no oxide of Hf or Zr could be checked. Other temperatures are nearly unchecked, and the cold values can be much lower still, as Si₃N₄'s was at 100 K.", "numerical_tests": "In tests on three to fourteen oxide cells each, other k-points, a higher cutoff or HSE06 moved the value at 300 K by under 2%. Twice the atoms moved Al₂O₃'s by 2%, and SiO₂'s by −1 ± 8%. VASP's force constants, with our own sum, agreed within 3% in two cells.", "cautions": ["Some of these results are doubtful; see the notes after them."], "at_300_k_w_per_m_k": 1.02, "its_standard_error_over_the_cells": 0.02, "by_cell_at_300_k_w_per_m_k": {"1": 1.05, "2": 0.961, "3": 1.05, "4": 1.08, "5": 1.0, "6": 0.987}, "thermal_diffusivity_at_300_k_mm2_per_s": 0.448, "by_temperature_w_per_m_k": {"100 K": 0.434, "150 K": 0.651, "200 K": 0.814, "250 K": 0.934, "300 K": 1.02, "400 K": 1.13, "500 K": 1.2, "600 K": 1.24}, "notes_on_the_results": {"cautions": ["In cell 5, some interpolated modes away from Γ are imaginary, and are left out."]}}, "minimum_thermal_conductivity": {"method": "Cahill and Pohl's formula, for comparison, with the speeds of sound from Voigt's averages of VASP's r²SCAN+rVV10 elastic constants. For those a learned potential proposed how the ions follow a strain.", "known_error": "For about 75 oxides and nitrides, the value at 300 K was a median 1.0 times the measured one, and 0.7 to 1.6 for eight in ten. Such cells' Young's moduli average about a fifth under the measured ones, so the speeds are probably a tenth low.", "longitudinal_and_transverse_speeds_km_per_s": [6.16, 3.33], "at_300_k_w_per_m_k": 1.1, "at_high_temperature_w_per_m_k": 1.3}, "thermodynamics": {"method": "Our harmonic sums over the same r²SCAN+rVV10 modes of our DFT code, at constant volume.", "known_error": "They weren't checked against measurements. They leave out anharmonicity, expansion, the glass transition and the configurational entropy.", "heat_capacity_j_per_g_k": {"100 K": 0.201, "150 K": 0.32, "200 K": 0.42, "250 K": 0.501, "300 K": 0.564, "400 K": 0.651, "500 K": 0.702, "600 K": 0.735}, "vibrational_entropy_at_300_k_j_per_k_and_mole_of_atoms": 16.3, "zero_point_energy_mev_per_atom": 82.2}, "vibrations": {"method": "Our sums over the same harmonic r²SCAN+rVV10 modes and Allen–Feldman diffusivities of our DFT code, with the cells pooled. A participation ratio is 1 where all atoms share a mode's energy equally.", "known_error": "They weren't checked against measurements. In four cells of various glasses, VASP's wavenumbers agreed within about 5 cm⁻¹ (root mean square). So small a cell describes the lowest band poorly, and overstates a localised mode's participation ratio.", "columns": ["per cent of the modes", "their mean diffusivity in mm²/s", "per cent of the conductivity at 300 K", "their mean participation ratio at Γ", "per cent of the infrared intensity at Γ, by the Born charges of every cell"], "by_wavenumber_per_cm": {"0 to 100": [6.3, 0.651, 13.3, 0.12, 1.4], "100 to 200": [13.8, 0.513, 22.0, 0.37, 4.9], "200 to 300": [14.7, 0.495, 21.1, 0.48, 7.1], "300 to 400": [14.4, 0.48, 18.0, 0.47, 11.5], "400 to 500": [11.5, 0.425, 11.0, 0.44, 12.6], "500 to 600": [9.8, 0.327, 6.0, 0.37, 11.2], "600 to 700": [9.6, 0.266, 3.9, 0.32, 17.2], "700 to 800": [9.2, 0.22, 2.5, 0.24, 18.5], "800 to 900": [7.6, 0.23, 1.7, 0.18, 11.6], "900 to 1000": [2.9, 0.209, 0.5, 0.08, 3.8], "1000 to 1100": [0.1, 0.046, 0.0, 0.02, 0.2]}}, "dielectric_response": {"method": "Perturbation theory in r²SCAN+rVV10 by our DFT code, on a shifted 2×2×2 mesh, with the ions' part from the harmonic modes at Γ. One soft mode can dominate that part in a cell, so these are medians over every cell.", "known_error": "These weren't themselves checked against measurements. In 356 oxide cells both constants were a median 2% above those of a method in VASP, whose static constant erred by about 25% against measured oxides. That one was 1.6 to 1.8 times too high for five of nine films with much La or Zr, and only 0.4 to 0.6 of the four highest measured constants, those of Nb₂O₅, SrTa₂O₆, LaLuO₃ and a bismuth borate.", "electronic_dielectric_constant": 3.13, "static_dielectric_constant": 12.1, "mean_born_charges_e": {"Al": 2.71, "La": 3.94, "O": -1.99}}, "run_times": ["r²SCAN+rVV10 relaxation, perturbation theory with a field and Allen–Feldman sums in our DFT code, 6 runs (100 atoms): 382 to 466 s each on 16 vCPUs (AMD EPYC)."]}